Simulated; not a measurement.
{"material": "Hf0.75Zr0.25O2 with Ge on 6.25% of the cation sites, stress-free", "wanted": "its permittivity, stiffness and piezoelectric constants", "series": ["Fluorite oxides with 2 Ge on cation sites, in a cell of 32 formula units, stress-free: the host changes", "Hf0.75Zr0.25O2 with 2 X on cation sites, in a cell of 32 formula units, stress-free: the element X changes", "Hf0.75Zr0.25O2 with n Ge on cation sites, in a cell of 32 formula units, stress-free: the number n changes"], "method": "Plane-wave PAW DFT in our DFT code, at 0 K, in a neutral periodic cell of 32 formula units, Hf23Zr7Ge2O64, with a smooth cutoff centred at 570 eV (510 in HSE06). Structures were searched with the learned potential PET-MAD, and relaxed on the forces of r²SCAN+rVV10. The cations are in one fixed quasi-random arrangement. The search for the tetragonal phase leans against forms in which Hf and Zr lose their eighth bond, so such a form can lie lower. The cell's edges are relaxed and its angles held, but for the monoclinic one. Values in r²SCAN, PBEsol, LDA and HSE06 are each relaxed again in that functional, on its own lattice. Gaps are between the last filled and the first empty level on four k-points that include Γ, after a search for lower electronic states. Optical permittivities and Born charges are by perturbation theory, on k-points that our DFT code refines. The ions' harmonic response, the stiffness and the Berry phases are by finite differences on the k-point (¼, ¼, ¼), and in HSE06 on those four points.", "definitions": "Permittivities are relative and at fixed strain, stiffnesses are at fixed field, and piezoelectric constants are the proper ones. All are those of one domain, with no part from moving walls, hopping defects or a change of phase. Axes 1, 2 and 3 are x, y and z, which lie along or near each cell's a, b and c. In the polar phase a is the long axis, and c points along the polarisation as counted from the fluorite structure. The tetragonal phase has a cell like the fluorite's, and its fourfold axis is that of its largest shift, which is usually a. d33f is along c, with the plane across it clamped. A mean is a third of the trace. The effective polar frequency is that at which one vibration with all the Born charges' strength would give the ions' part of the permittivity. The shifts are means along axis 3, for a field or a strain along it, and linearity is tested only there. Coordinations are Hoppe's effective ones.", "known_errors": ["Mean errors of r²SCAN+rVV10 against measurements at room temperature, with marks that were set beforehand: monoclinic and polar fluorites' static permittivity, 17% on 4 values (mark 25%); bulk yttria-stabilised zirconia's static permittivity, 21% on 4 values (mark 20%) and 44% on 1 change with doping, which misses; doped tetragonal and cubic films' static permittivity, 41% on 6 values (mark 25%), which misses; yttria-stabilised zirconia's optical permittivity, 9% on 1 value (mark 10%).", "For HfO2 and its alloys alone, the sizes were off by these amounts: static permittivity −31 to +145% (8 values).", "For ZrO2 and its alloys alone, the sizes were off by these amounts: static permittivity −11 to +27% (6 values); optical permittivity +9% (1 value).", "Laboratories differ by up to about half on these permittivities. Stiffnesses, piezoelectric constants, strained films and uncompensated vacancies weren't checked against measurements.", "Against denser k-meshes, in one or two doped cells, the semilocal permittivities, stiffnesses and e33 moved by 0.2% at most, and the shears' e by under 2%, but the one k-point splits tetragonal HfO2's two equal principal values by up to 6%.", "In 16 polar cells VASP, along our DFT code's patterns of shifts, differed on average by 2.9% in the ions' part of ε33, 3.7% in e33 and 0.6% in C33.", "In 3 doped hafnias, the standard deviation between two or three quasi-random arrangements was 0 to 2% in the monoclinic phase's mean static permittivity, 1 to 5% in the polar one's, 18 to 39% in the tetragonal one's and 7 to 43% in e33.", "In 5 doped zirconias, the standard deviation between two or three quasi-random arrangements was 0 to 1% in the monoclinic phase's mean static permittivity, 1 to 10% in the polar one's, 2 to 7% in the tetragonal one's and 3 to 32% in e33."], "doubts": ["Some of these results are doubtful; see the notes after them."], "phases": {"polar orthorhombic (Pca2₁)": {"mean_static_permittivity": {"r²SCAN+rVV10": 23.4, "r²SCAN": 24.5, "PBEsol": 24.6, "LDA": 22.9, "HSE06": 23.8}, "static_permittivity_11_22_33": {"r²SCAN+rVV10": [19.0, 25.9, 25.3], "r²SCAN": [19.4, 27.5, 26.5], "PBEsol": [20.2, 27.6, 26.1], "LDA": [19.2, 25.3, 24.1], "HSE06": [18.8, 26.7, 26.0]}, "mean_optical_permittivity": {"r²SCAN+rVV10": 4.76, "r²SCAN": 4.73, "PBEsol": 5.19, "LDA": 5.2, "HSE06": 4.43}, "e33_C_per_m2": {"r²SCAN+rVV10": -1.76, "r²SCAN": -1.77, "PBEsol": -1.66, "LDA": -1.7, "HSE06": -1.87}, "e31_C_per_m2": {"r²SCAN+rVV10": -2.58, "r²SCAN": -2.92, "PBEsol": -2.48, "LDA": -1.97, "HSE06": -3.07}, "e32_C_per_m2": {"r²SCAN+rVV10": -1.8, "r²SCAN": -1.74, "PBEsol": -1.76, "LDA": -1.67, "HSE06": -1.71}, "e15_C_per_m2": {"r²SCAN+rVV10": -0.5, "r²SCAN": -0.61, "PBEsol": -0.48, "LDA": -0.34, "HSE06": -0.66}, "e24_C_per_m2": {"r²SCAN+rVV10": 0.77, "r²SCAN": 0.75, "PBEsol": 0.8, "LDA": 0.86, "HSE06": 0.64}, "d33_pm_per_V": {"r²SCAN+rVV10": -2.3, "r²SCAN": -2.3, "PBEsol": -2.0, "LDA": -2.5, "HSE06": -2.8}, "d31_pm_per_V": {"r²SCAN+rVV10": -7.0, "r²SCAN": -9.5, "PBEsol": -6.9, "LDA": -4.0, "HSE06": -11.1}, "d32_pm_per_V": {"r²SCAN+rVV10": -1.7, "r²SCAN": -1.0, "PBEsol": -1.9, "LDA": -1.9, "HSE06": -0.5}, "d15_pm_per_V": {"r²SCAN+rVV10": -7.3, "r²SCAN": -10.9, "PBEsol": -7.2, "LDA": -4.2, "HSE06": -13.5}, "d24_pm_per_V": {"r²SCAN+rVV10": 8.6, "r²SCAN": 8.7, "PBEsol": 9.7, "LDA": 9.8, "HSE06": 7.4}, "d33f_pm_per_V": {"r²SCAN+rVV10": -4.46, "r²SCAN": -4.55, "PBEsol": -4.37, "LDA": -4.29, "HSE06": -4.8}, "C11_C22_C33_GPa": {"r²SCAN+rVV10": [312, 391, 395], "r²SCAN": [276, 388, 389], "PBEsol": [304, 374, 379], "LDA": [358, 396, 397], "HSE06": [256, 392, 389]}, "C23_C13_C12_GPa": {"r²SCAN+rVV10": [134, 92, 119], "r²SCAN": [132, 76, 109], "PBEsol": [130, 95, 118], "LDA": [139, 116, 141], "HSE06": [130, 63, 103]}, "C44_C55_C66_GPa": {"r²SCAN+rVV10": [88, 68, 113], "r²SCAN": [86, 55, 104], "PBEsol": [82, 66, 109], "LDA": [87, 80, 122], "HSE06": [88, 49, 102]}, "Hill_bulk_and_shear_moduli_GPa": {"r²SCAN+rVV10": [196, 101], "r²SCAN": [183, 94], "PBEsol": [192, 96], "LDA": [215, 106], "HSE06": [175, 91]}, "gap_eV": {"r²SCAN+rVV10": 4.45, "r²SCAN": 4.49, "PBEsol": 3.76, "LDA": 3.76, "HSE06": 5.71}, "lattice_constants_A": {"r²SCAN+rVV10": [5.27, 5.007, 5.041], "r²SCAN": [5.295, 5.018, 5.055], "PBEsol": [5.261, 5.006, 5.038], "LDA": [5.207, 4.967, 4.995], "HSE06": [5.294, 5.016, 5.054]}, "what_explains_them_in_r²SCAN+rVV10": {"volume_per_cation_site_A3": 33.25, "density_g_per_cm3": 9.229, "by_element": {"Ge": {"coordination": 5.6, "bond_A": 1.918, "bader_charge_e": 2.52, "mean_born_charge_e": 4.41, "shift_against_O_pm_per_MV_per_cm": 0.55, "shift_against_O_pm_per_percent_of_strain": -0.45}, "Hf": {"coordination": 6.5, "bond_A": 2.12, "bader_charge_e": 2.73, "mean_born_charge_e": 5.21, "shift_against_O_pm_per_MV_per_cm": 0.89, "shift_against_O_pm_per_percent_of_strain": -1.27}, "Zr": {"coordination": 6.7, "bond_A": 2.139, "bader_charge_e": 2.69, "mean_born_charge_e": 5.29, "shift_against_O_pm_per_MV_per_cm": 0.8, "shift_against_O_pm_per_percent_of_strain": -1.2}, "O": {"coordination": 3.2, "bond_A": 2.107, "bader_charge_e": -1.35, "mean_born_charge_e": -2.59}}, "largest_shear_stress_that_the_held_shape_leaves_GPa": 1.0, "anions'_mean_polar_shift_A": 0.24, "effective_polar_frequency_per_cm": 296, "ions'_part_of_the_permittivity_33": {"linear": 20.5, "between fields of ±1 MV/cm": 20.5}, "with_the_ions_clamped": {"e33_C_per_m2": 0.57, "C33_GPa": 454}, "ions'_part_of_e33_C_per_m2": {"linear": -2.34, "between strains of ±0.5%": -2.34}}}, "tetragonal (P4₂/nmc)": {"mean_static_permittivity": {"r²SCAN+rVV10": 45.8, "r²SCAN": 46.1, "PBEsol": 47.2, "LDA": 42.7, "HSE06": 41.9}, "static_permittivity's_principal_values": {"r²SCAN+rVV10": [18.8, 51.4, 67.4], "r²SCAN": [18.8, 52.3, 67.1], "PBEsol": [20.1, 52.1, 69.4], "LDA": [20.1, 52.2, 55.8], "HSE06": [18.9, 46.0, 60.7]}, "mean_optical_permittivity": {"r²SCAN+rVV10": 4.77, "r²SCAN": 4.75, "PBEsol": 5.2, "LDA": 5.24, "HSE06": 4.46}, "gap_eV": {"r²SCAN+rVV10": 4.81, "r²SCAN": 4.83, "PBEsol": 4.18, "LDA": 4.27, "HSE06": 6.04}, "lattice_constants_A": {"r²SCAN+rVV10": [5.197, 5.051, 5.047], "r²SCAN": [5.221, 5.063, 5.058], "PBEsol": [5.187, 5.049, 5.044], "LDA": [5.109, 4.999, 5.008], "HSE06": [5.208, 5.062, 5.054]}, "share_of_Hf_and_Zr_with_eight_bonds_of_those_that_vacancies_allow": {"r²SCAN+rVV10": 0.7, "r²SCAN": 0.7, "PBEsol": 0.7, "LDA": 1.0, "HSE06": 0.7}, "no_value": {"r²SCAN+rVV10": "It's unstable against some strain, so nothing that rests on its stiffness is given."}, "what_explains_them_in_r²SCAN+rVV10": {"volume_per_cation_site_A3": 33.12, "density_g_per_cm3": 9.265, "by_element": {"Ge": {"coordination": 4.0, "bond_A": 1.793, "bader_charge_e": 2.5, "mean_born_charge_e": 3.95, "shift_against_O_pm_per_MV_per_cm": 0.87}, "Hf": {"coordination": 6.4, "bond_A": 2.125, "bader_charge_e": 2.74, "mean_born_charge_e": 5.25, "shift_against_O_pm_per_MV_per_cm": 2.44}, "Zr": {"coordination": 6.7, "bond_A": 2.144, "bader_charge_e": 2.7, "mean_born_charge_e": 5.35, "shift_against_O_pm_per_MV_per_cm": 1.79}, "O": {"coordination": 3.0, "bond_A": 2.094, "bader_charge_e": -1.36, "mean_born_charge_e": -2.6}}, "largest_shear_stress_that_the_held_shape_leaves_GPa": 1.1, "anions'_mean_tetragonal_shift_along_a_b_c_A": [0.3, 0.0, 0.06], "effective_polar_frequency_per_cm": 198, "ions'_part_of_the_permittivity_33": {"linear": 51.5, "between fields of ±1 MV/cm": 52.3}}}, "monoclinic (P2₁/c)": {"mean_static_permittivity": {"r²SCAN+rVV10": 18.1, "r²SCAN": 18.6, "PBEsol": 18.9, "LDA": 18.0, "HSE06": 18.1}, "static_permittivity's_principal_values": {"r²SCAN+rVV10": [15.2, 18.5, 20.5], "r²SCAN": [15.8, 19.0, 21.0], "PBEsol": [15.9, 19.3, 21.5], "LDA": [15.0, 18.5, 20.5], "HSE06": [15.7, 18.4, 20.1]}, "mean_optical_permittivity": {"r²SCAN+rVV10": 4.62, "r²SCAN": 4.59, "PBEsol": 5.02, "LDA": 5.04, "HSE06": 4.31}, "Hill_bulk_and_shear_moduli_GPa": {"r²SCAN+rVV10": [216, 94]}, "gap_eV": {"r²SCAN+rVV10": 4.16, "r²SCAN": 4.19, "PBEsol": 3.48, "LDA": 3.48, "HSE06": 5.37}, "lattice_constants_A": {"r²SCAN+rVV10": [5.317, 5.095, 5.126], "r²SCAN": [5.336, 5.109, 5.134], "PBEsol": [5.302, 5.09, 5.138], "LDA": [5.248, 5.045, 5.103], "HSE06": [5.333, 5.114, 5.129]}, "what_explains_them_in_r²SCAN+rVV10": {"angles_deg": [90.0, 90.0, 98.8], "volume_per_cation_site_A3": 34.31, "density_g_per_cm3": 8.944, "by_element": {"Ge": {"coordination": 5.6, "bond_A": 1.925, "bader_charge_e": 2.52, "mean_born_charge_e": 4.42, "shift_against_O_pm_per_MV_per_cm": 0.64}, "Hf": {"coordination": 6.5, "bond_A": 2.119, "bader_charge_e": 2.72, "mean_born_charge_e": 5.14, "shift_against_O_pm_per_MV_per_cm": 0.52}, "Zr": {"coordination": 6.6, "bond_A": 2.128, "bader_charge_e": 2.69, "mean_born_charge_e": 5.24, "shift_against_O_pm_per_MV_per_cm": 0.52}, "O": {"coordination": 3.3, "bond_A": 2.108, "bader_charge_e": -1.35, "mean_born_charge_e": -2.56}}, "effective_polar_frequency_per_cm": 343, "ions'_part_of_the_permittivity_33": {"linear": 13.8, "between fields of ±1 MV/cm": 13.8}}}}, "changes": {"from": "Hf0.75Zr0.25O2, stress-free", "the polar phase's mean static permittivity": {"r²SCAN+rVV10": 1.5, "r²SCAN": 1.9, "PBEsol": 1.4, "LDA": 1.0, "HSE06": 2.1, "methods_agree_on_the_sign": "yes"}, "the polar phase's e33, in C/m²": {"r²SCAN+rVV10": -0.3, "r²SCAN": -0.45, "PBEsol": -0.27, "LDA": -0.16, "HSE06": -0.55, "methods_agree_on_the_sign": "yes"}, "the polar phase's d33 with its plane clamped, in pm/V": {"r²SCAN+rVV10": -0.82, "r²SCAN": -1.27, "PBEsol": -0.76, "LDA": -0.4, "HSE06": -1.59, "methods_agree_on_the_sign": "yes"}, "the tetragonal phase's mean static permittivity": {"r²SCAN+rVV10": -23.1, "r²SCAN": -50.2, "PBEsol": -25.7, "LDA": -7.9, "HSE06": -29.2, "methods_agree_on_the_sign": "yes"}, "the monoclinic phase's mean static permittivity": {"r²SCAN+rVV10": 0.2, "r²SCAN": 0.4, "PBEsol": 0.1, "LDA": 0.0, "HSE06": 0.6, "methods_agree_on_the_sign": "too close to tell"}}, "r²SCAN+rVV10_structure_of_the_polar_phase": {"cell_A": [[10.54, 0.0, 0.0], [0.0, 10.014, 0.0], [0.0, 0.0, 10.081]], "fractional_positions": {"Ge": "0.9692 0.0049 0.9914; 0.7804 0.5027 0.7340", "Hf": "0.9834 0.9903 0.5012; 0.0212 0.7617 0.2484; 0.9911 0.4957 0.4971; 0.0136 0.2558 0.7443; 0.7700 0.9941 0.2440; 0.7309 0.7461 0.9905; 0.7351 0.7597 0.4975; 0.7693 0.4906 0.2546; 0.7384 0.2636 0.5076; 0.4888 0.9900 0.9997; 0.5116 0.7491 0.7459; 0.5203 0.7550 0.2502; 0.4776 0.4869 0.0062; 0.4838 0.4936 0.5014; 0.5122 0.2589 0.7530; 0.5205 0.2582 0.2566; 0.2657 0.9928 0.7551; 0.2724 0.9899 0.2524; 0.2362 0.7571 0.0046; 0.2328 0.7600 0.5042; 0.2643 0.4872 0.2521; 0.2303 0.2490 0.9996; 0.2367 0.2560 0.4998", "Zr": "0.0125 0.7658 0.7588; 0.9797 0.4926 0.9973; 0.0152 0.2529 0.2491; 0.7605 0.9909 0.7510; 0.7288 0.2632 0.9987; 0.4873 0.9920 0.5020; 0.2601 0.4934 0.7519", "O": "0.8581 0.8593 0.8766; 0.8833 0.8555 0.6231; 0.8653 0.8542 0.3692; 0.9138 0.8802 0.1195; 0.9250 0.5938 0.8157; 0.8170 0.5906 0.5736; 0.9344 0.5921 0.3240; 0.8192 0.5968 0.0811; 0.8390 0.3760 0.8645; 0.8905 0.3646 0.6243; 0.8683 0.3546 0.3755; 0.8845 0.3545 0.1203; 0.9304 0.0953 0.8328; 0.8229 0.0973 0.5811; 0.9333 0.0898 0.3268; 0.8196 0.0918 0.0651; 0.6082 0.8787 0.8714; 0.6351 0.8934 0.6229; 0.6177 0.8942 0.3719; 0.6497 0.8833 0.1210; 0.6836 0.6365 0.8137; 0.5672 0.6617 0.5670; 0.6837 0.6555 0.3241; 0.5667 0.6542 0.0696; 0.5900 0.3727 0.8938; 0.6497 0.4008 0.6474; 0.6188 0.3936 0.3873; 0.6343 0.3952 0.1350; 0.6758 0.1509 0.8269; 0.5712 0.1648 0.5731; 0.6886 0.1594 0.3265; 0.5717 0.1501 0.0851; 0.3590 0.8560 0.8770; 0.3841 0.8559 0.6283; 0.3679 0.8523 0.3773; 0.4000 0.8577 0.1258; 0.4280 0.5900 0.8271; 0.3201 0.5941 0.5756; 0.4341 0.5869 0.3209; 0.3134 0.5888 0.0779; 0.3500 0.3569 0.8774; 0.3883 0.3586 0.6270; 0.3670 0.3555 0.3785; 0.3844 0.3488 0.1290; 0.4312 0.0913 0.8259; 0.3195 0.0911 0.5763; 0.4355 0.0918 0.3264; 0.3191 0.0860 0.0707; 0.0998 0.9035 0.8990; 0.1332 0.8959 0.6360; 0.1165 0.8939 0.3842; 0.1603 0.8700 0.1459; 0.1765 0.6626 0.8266; 0.0689 0.6599 0.5781; 0.1817 0.6523 0.3316; 0.0660 0.6538 0.0730; 0.1016 0.3888 0.8721; 0.1382 0.3916 0.6223; 0.1166 0.3903 0.3739; 0.1350 0.3836 0.1229; 0.1803 0.1599 0.8176; 0.0686 0.1578 0.5704; 0.1851 0.1570 0.3213; 0.0646 0.1369 0.0693"}}, "notes_on_the_results": {"doubts": ["The polar phase's softest strain has a modulus of 68 GPa in r²SCAN+rVV10, 55 GPa in r²SCAN, 65 GPa in PBEsol, 80 GPa in LDA and 48 GPa in HSE06, so the constants d that involve it are uncertain.", "In r²SCAN+rVV10, r²SCAN, PBEsol and HSE06 the tetragonal cell has distorted with the cell's own period, and only 70% of the Hf and Zr that could have eight bonds keep them. That can halve its permittivity. The other methods are in a less distorted form.", "In r²SCAN+rVV10 the tetragonal cell would deform if it were wholly free, so its permittivity is only that of a held cell. The other methods weren't tested for that."]}, "run_times": ["one phase's search with PET-MAD, and its r²SCAN+rVV10 relaxations in our DFT code, 6 runs (96 atoms): 166 to 389 s each on 8 vCPUs (AMD EPYC, Intel Xeon).", "r²SCAN+rVV10 relaxations and responses to fields and strains, for 3 phases, in our DFT code (96 atoms): 6,287 s on 16 vCPUs (Intel Xeon).", "the phases relaxed again in r²SCAN, in our DFT code, with steps from PET-MAD (96 atoms): 572 s on 8 vCPUs (Intel Xeon).", "r²SCAN relaxations and responses to fields and strains, for 3 phases, in our DFT code (96 atoms): 2,266 s on 16 vCPUs (Intel Xeon 6975P-C).", "the phases relaxed again in PBEsol, in our DFT code, with steps from PET-MAD (96 atoms): 197 s on 8 vCPUs (Intel Xeon).", "PBEsol relaxations and responses to fields and strains, for 3 phases, in our DFT code (96 atoms): 1,472 s on 16 vCPUs (AMD EPYC).", "the phases relaxed again in LDA, in our DFT code, with steps from PET-MAD (96 atoms): 324 s on 8 vCPUs (Intel Xeon).", "LDA relaxations and responses to fields and strains, for 3 phases, in our DFT code (96 atoms): 954 s on 16 vCPUs (AMD EPYC).", "HSE06 relaxations and responses to fields and strains, for 3 phases, in our DFT code (96 atoms): 495 s on one H100."]}